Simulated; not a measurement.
{"fragment": "PF3", "formula": "PF3", "face": "NiAl(100)", "about": "Part of a network of reactions for the thermal atomic layer deposition of NiAl on itself. The slab was cut from the crystal at rev-vdW-DF2's lattice (a = 2.881 Å), and is 8.6 Å thick, with its lowest 57% of atoms held and Al outermost. In rev-vdW-DF2 its surface energy is 26% above that of the lowest face that was tried, (110), at chemical potentials midway between those of the film's equilibria with its two neighbouring solids. In rev-vdW-DF2's tests of this slab with Cl, CO and an adatom, a finer k-mesh than the energies' moved an energy of adsorption by up to 0.02 eV (1.4%), a wider cell (where the site was the same) by 0.007 eV (0.4%), and more held layers by 0.03 eV (1.9%), where the percentages are of those energies' mean size.", "method": "Plane-wave PAW DFT. rev-vdW-DF2 made the structures and vibrations, from starts that learned potentials proposed, and r²SCAN+rVV10, optB88-vdW and RPBE are single points on those structures. optB88-vdW is close kin to rev-vdW-DF2, so their agreement shows little, and RPBE has no dispersion, so it binds large fragments too weakly. A star marks what is adsorbed. Each fragment is alone in its cell on a clean face, where a film that grows is crowded and rough. Energies are electronic, with no zero-point energy unless they say so. The slab is Al48Ni36, with its lowest 48 atoms held, in a cell of 1.00 nm² by 25 Å, with a dipole correction. Its k-mesh is 2×2 shifted for structures and 3×3 shifted for energies, which are extrapolated from a Gaussian smearing of 0.2 eV. Each energy had a search for lower electronic states. rev-vdW-DF2's also tested for a magnet, and the other methods have spin only where it found one. Free molecules and solids were relaxed in rev-vdW-DF2 too, in cells and meshes of their own, and each method has one cutoff for them and the slab. Atoms count as bonded within 1.22 times the sum of their covalent radii plus 0.1 Å, and hollows of different stacking aren't told apart. Wavenumbers are with the slab held still, so by the reduced mass the stretch of a bond to one of its atoms is too low, by up to about half where that atom is much the lighter.", "search": "The learned potential PET-MAD relaxed 112 starts, which were made by docking it at random sites. It then tried 64 changes to the lowest. Another learned potential relaxed 144 more starts. DFT relaxed 2 of the proposed structures.", "known_errors": ["Against 9 binding energies of H, O and small molecules on Ru, Rh and Ir, derived from measurements, the mean absolute error was 0.33 eV (29% of the mean size) in rev-vdW-DF2, 0.49 (43%) in r²SCAN+rVV10, 0.33 (29%) in optB88-vdW and 0.29 (25%) in RPBE. In rev-vdW-DF2, all of them were too strong. RPBE's error is mostly that of NH₃ and two alkanes, which it binds too weakly or not at all. In rev-vdW-DF2, 7 differences between them of over 0.2 eV (0.61 on average) were 25% off, and 100% had the right sign. So rev-vdW-DF2 missed our pass mark (0.2 eV and 25%, with differences under 50% off and 85% right in sign). Trends between faces are barely tested. No measured case had a halogen, a precursor or a large ligand, or was on Mo or a compound.", "A random 75 early fragments were searched again, about three times as hard and from another seed. In rev-vdW-DF2 that found a state over 0.1 eV lower (3% of a mean formation energy) in 6 of them, by at most 0.8 eV. The larger ones among them had had about 50 to 65 starts on PET-MAD, where later ones have 112."], "first_starts_that_became_something_else_on_PET-MAD": {"PF2* + F*": 33, "3 F* + P*": 14, "PF* + 2 F*": 9}, "adsorption_energy_eV": {"reaction": "PF3(g) → PF3*", "rev-vdW-DF2": -2.34, "r²SCAN+rVV10": -2.56, "optB88-vdW": -2.42, "RPBE": -1.61, "range": "0.95 eV, 43% of their mean size (0.22 eV without RPBE)", "signs": "agree"}, "formation_energy_eV": {"reaction": "3 HF(g) + PH3(g) → PF3* + 3 H2(g)", "rev-vdW-DF2": -3.74, "r²SCAN+rVV10": -3.95, "optB88-vdW": -3.96, "RPBE": -2.63, "range": "1.33 eV, 37% of their mean size (0.22 eV without RPBE)", "signs": "agree"}, "desorption": {"about": "Whole, by detailed balance with an ideal gas, assuming that every collision sticks with no barrier, on 15 sites a nm². It may react sooner. The adsorbate's atoms vibrate harmonically on a rigid slab, with imaginary modes and those under 50 cm⁻¹ raised to that, which understates the entropy of what is loosely bound.", "°C": [200, 300, 400], "rev-vdW-DF2_zero_point_change_on_adsorbing_eV": -0.02, "free_energy_of_adsorption_at_10_Pa_eV": {"rev-vdW-DF2": [-1.13, -0.89, -0.65], "r²SCAN+rVV10": [-1.35, -1.11, -0.87], "optB88-vdW": [-1.21, -0.97, -0.73], "RPBE": [-0.41, -0.17, 0.07]}, "log10_rate_constant_per_s": {"rev-vdW-DF2": [-8.1, -3.9, -1.0], "r²SCAN+rVV10": [-10.5, -5.9, -2.7], "optB88-vdW": [-9.0, -4.6, -1.6], "RPBE": [-0.4, 2.4, 4.4], "range": [10.1, 8.3, 7.1], "range_without_RPBE": [2.4, 2.0, 1.7]}}, "in_rev-vdW-DF2": {"bonded": "P to 4 Al; F to 1 Al (×2)", "bonds_to_the_slab_Å": {"P2–Al(s)": [2.62, 2.62, 2.84, 2.84], "F3–Al(s)": [1.8], "F4–Al(s)": [1.8]}, "own_bonds_Å": {"F1–P2": 1.61, "P2–F3": 2.04, "P2–F4": 2.04}, "bader_charge_e": -1.85, "bader_charges_e": {"F1": -0.77, "P2": 0.61, "F3": -0.84, "F4": -0.84}, "work_function_eV": {"clean": 4.22, "with_it": 4.59}, "largest_move_of_a_slab_atom_Å": 0.14, "wavenumbers_cm-1": "55 115 138 143 160 169 227 243 312 429 463 735", "poses_and_their_eV_above_it_on_the_structures_mesh": [["P to 4 Al; F to 1 Al (×2)", 0.0], ["P to 1 Al", 1.6]], "structure_Å": "F1 0.00 0.00 3.40; P2 0.00 0.01 1.79; F3 -2.00 -0.39 1.74; F4 2.00 0.40 1.74; Al(s) -2.12 -0.40 -0.06; Al(s) -0.38 1.94 0.06; Al(s) 2.12 0.42 -0.06; Al(s) 0.38 -1.92 0.06"}, "run_times": ["a search for a fragment's poses with the learned potential PET-MAD (88 atoms): 751 s on 16 vCPUs (AMD EPYC).", "relaxations with a learned potential, and not DFT (88 atoms): 28 s on one shared H100.", "rev-vdW-DF2 relaxation of a slab, 3 runs (84 to 88 atoms): 53 to 121 s each on 16 vCPUs (AMD EPYC, Intel Xeon).", "rev-vdW-DF2 single point on a slab, with a search for lower electronic states, 3 runs (84 to 88 atoms): 25 to 587 s each on 16 vCPUs (AMD EPYC, Intel Xeon).", "r²SCAN+rVV10 single point on a slab, with a search for lower electronic states, 2 runs (84 to 88 atoms): 95 to 214 s each on 16 vCPUs (AMD EPYC, Intel Xeon).", "optB88-vdW single point on a slab, with a search for lower electronic states, 2 runs (84 to 88 atoms): 37 to 43 s each on 16 vCPUs (AMD EPYC).", "RPBE single point on a slab, with a search for lower electronic states, 2 runs (84 to 88 atoms): 46 to 58 s each on 16 vCPUs (AMD EPYC, Intel Xeon).", "rev-vdW-DF2 force constants of an adsorbate by finite differences in the DFT code (88 atoms): 393 s on 16 vCPUs (AMD EPYC)."]}